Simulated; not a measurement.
{"title": "Zn (adatom) + Al (top layer) → Zn (top layer) + Al (adatom), on AlN(10-10), with its path", "sort": "an adatom's exchange into the top layer", "process": "epitaxy on AlN from the vapour, or its doping, pretreatment or contamination", "equation": "Zn (adatom) + Al (top layer) → Zn (top layer) + Al (adatom)", "surface": "AlN(10-10): the unreconstructed m-plane. It is clean. Before the step it holds one adatom, in the lowest place that was found outside the top layer. The displaced atom ends wherever the lowest path that was found leaves it, which needn't be its own lowest place.", "series": [{"series": "an adatom's exchange into the top layer, as the dopant changes (its sublattice: cation sites; crystal: AlN; face: (10-10); cover: none)", "what_changes": "the dopant", "here": "Zn"}, {"series": "an adatom's exchange into the top layer, as the crystal changes (dopant: Zn; its sublattice: cation sites; face: (10-10); cover: none)", "what_changes": "the crystal", "here": "AlN"}, {"series": "an adatom's exchange into the top layer, as the face changes (dopant: Zn; its sublattice: cation sites; crystal: AlN; cover: none)", "what_changes": "the face", "here": "(10-10)"}], "method": {"slab": "The slab has 6 atomic layers, and was built at the bulk's r²SCAN+rVV10 lattice constants. Its lowest two layers are held, as is the underside's ending of H. The top's reconstruction and cover were chosen, and weren't tested against others. For this record DFT relaxed all but the 48 held atoms of the slab's 113 (Al₄₈ZnN₄₈H₁₆), in a periodic cell of 12.42 by 9.95 Å at 90° (1.23 nm²) that is 22.5 Å high.", "dft": "Plane-wave PAW DFT in our DFT code, with a cutoff of 510 eV (around which the plane waves fade out), a 2×2 mesh of k-points shifted from Γ by 0.5 and 0.5 of a step, Gaussian smearing of 0.02 eV and a dipole correction. Structures were converged on r²SCAN+rVV10's own forces, to 0.03 eV/Å unless a doubt says otherwise, by our optimiser, in which a learned potential only chooses the next point. Each energy is then a single point with a search for lower electronic states, magnetic ones included. The values in HSE06-D3(BJ), rev-vdW-DF2, RPBE and ωB97M-V are such single points on r²SCAN+rVV10's structures, and not those methods' own minima or saddles. RPBE has no dispersion term, so can put a state that dispersion binds, as it does a large adsorbed molecule, far too high.", "search": "Paths were searched with the potential PET-MAD (PET-MAD-S 1.6, learned from r²SCAN without spin), with D3(BJ) added. It relaxed 32 chains of images to 8 given ends, and found 32 paths, repeats included. 4 of the lowest paths were then tried in DFT. The record gives one that runs downhill from the gas if there is one, and otherwise the lowest, preferring those without side reactions. Each saddle has a negative curvature in DFT, and was followed down on both sides. A lower path, or another reaction altogether, may exist.", "zero_point_terms": "They are harmonic, from the vibrations of 6 atoms at and around the reacting bonds, with all the others held. Each is for r²SCAN+rVV10's own states, and needn't suit a method whose value is between others.", "warnings": "The optimiser's points go through the program's interface for dynamics, which can warn of a trajectory's energy whenever the search jumps to an unrelated structure. A real change of electronic state at a given structure shows against its single point, and is then listed as a doubt."}, "known_errors": ["This sort of step hasn't been checked against measurements. Where 17 of our saddles' energies from the gas were set against experiments, mostly for small molecules on silicon and metals, r²SCAN+rVV10 was off by 0.38 eV on average (70% of their mean size), and too low in 16. On the same structures the error was 0.30 eV (55%) in rev-vdW-DF2, 0.28 eV (51%) in RPBE.", "In 94 random steps of this kind, a second search with two to four times the tries found a path more than 0.1 eV lower, or one with no barrier, in 6, where barriers averaged 1.0 eV. Six slower ones hadn't ended, and neither search can find a mechanism that wasn't among its routes.", "On our structures, mostly of non-metals, VASP's single points repeated 133 of r²SCAN+rVV10's barriers to 0.008 eV on average (1% of their mean size), and 159 reaction energies to 0.012 eV (1%). A finer k-mesh moved such values by under 0.01 eV on average (under 1%), and by 0.17 eV at most.", "Energies are electronic ones, extrapolated to no smearing, with no zero-point, thermal or entropy terms and no spin–orbit coupling. They hold for this slab and coverage, and the slab's size wasn't varied for this case."], "reacting_bonds": {"site_and_mechanism": "the Zn adatom takes a top Al atom's place, and pushes it out onto the surface"}, "outcome": "Three saddles were found on the path.", "values": [{"quantity": "barrier", "definition": "The energy of saddle 1 less that of the surface before the step. It's the path's largest rise from a minimum to a later saddle.", "eV": {"r²SCAN+rVV10": 2.25, "HSE06-D3(BJ)": 2.31, "rev-vdW-DF2": 2.26, "RPBE": 2.25, "ωB97M-V": 2.34}, "agreement": "The slab's 4 methods with dispersion span 0.09 eV, or 4% of r²SCAN+rVV10's value.", "zero_point_term_to_add_eV": {"r²SCAN+rVV10": -0.04}}, {"quantity": "reverse barrier", "definition": "The energy of saddle 1 less that of the path's end. It's the largest such rise on the way back from the path's end.", "eV": {"r²SCAN+rVV10": 0.69, "HSE06-D3(BJ)": 0.73, "rev-vdW-DF2": 0.65, "RPBE": 0.61, "ωB97M-V": 0.76}, "agreement": "The slab's 4 methods with dispersion span 0.11 eV, or 16% of r²SCAN+rVV10's value.", "zero_point_term_to_add_eV": {"r²SCAN+rVV10": -0.03}}, {"quantity": "reaction energy", "definition": "The energy of the path's end less that of the surface before the step. It's negative where the step releases energy. The product is the minimum in which this path ends, and may not be the lowest.", "eV": {"r²SCAN+rVV10": 1.57, "HSE06-D3(BJ)": 1.58, "rev-vdW-DF2": 1.61, "RPBE": 1.63, "ωB97M-V": 1.58}, "agreement": "The slab's 4 methods with dispersion agree on the sign, and span 0.04 eV, or 3% of r²SCAN+rVV10's value. RPBE, without dispersion, has the same sign as r²SCAN+rVV10.", "zero_point_term_to_add_eV": {"r²SCAN+rVV10": -0.01}}], "rate_constants": {"about": "log₁₀ of rates in s⁻¹ over one saddle at one site, by harmonic transition-state theory. Each takes its method's energies, and r²SCAN+rVV10's quantum vibrations of the atoms that the zero-point terms cover, with those under 50 cm⁻¹ raised to that. The spread is that of the methods with dispersion. It isn't the whole error, since tunnelling, other paths, anharmonic motion and the other atoms' entropy are left out. None is given where a barrier is too low for the theory, or from a molecule that the method binds by under 3kT. They haven't been checked against measurements, and aren't rates of growth or etching.", "tables": [{"of": "From the surface before the step over saddle 1.", "rates": [{"celsius": 1100, "log10_per_second": {"r²SCAN+rVV10": 4.7, "HSE06-D3(BJ)": 4.5, "rev-vdW-DF2": 4.7, "RPBE": 4.8, "ωB97M-V": 4.4}, "spread_in_decades": 0.3}, {"celsius": 1350, "log10_per_second": {"r²SCAN+rVV10": 6.0, "HSE06-D3(BJ)": 5.8, "rev-vdW-DF2": 6.0, "RPBE": 6.0, "ωB97M-V": 5.7}, "spread_in_decades": 0.3}, {"celsius": 1600, "log10_per_second": {"r²SCAN+rVV10": 6.9, "HSE06-D3(BJ)": 6.8, "rev-vdW-DF2": 6.9, "RPBE": 7.0, "ωB97M-V": 6.7}, "spread_in_decades": 0.2}]}, {"of": "Backwards from the path's end over saddle 1.", "rates": [{"celsius": 1100, "log10_per_second": {"r²SCAN+rVV10": 10.4, "HSE06-D3(BJ)": 10.2, "rev-vdW-DF2": 10.5, "RPBE": 10.6, "ωB97M-V": 10.1}, "spread_in_decades": 0.4}, {"celsius": 1350, "log10_per_second": {"r²SCAN+rVV10": 10.8, "HSE06-D3(BJ)": 10.6, "rev-vdW-DF2": 10.9, "RPBE": 11.0, "ωB97M-V": 10.5}, "spread_in_decades": 0.4}, {"celsius": 1600, "log10_per_second": {"r²SCAN+rVV10": 11.0, "HSE06-D3(BJ)": 10.9, "rev-vdW-DF2": 11.1, "RPBE": 11.2, "ωB97M-V": 10.8}, "spread_in_decades": 0.3}]}]}, "states": {"about": "All of these are r²SCAN+rVV10's, unless a key names another method. An atom's number is its place in the cell, and a bonded neighbour is any atom within about 1.3 times the sum of the covalent radii, which at a saddle can be a mere contact. Energies count from the surface before the step, with any arriving gas far away. An imaginary wavenumber is from DFT's curvature along a direction that the optimiser's model gave, so its size is a lower limit. A slab's gap and edges are those of the whole thin slab at its k-points, surface states and underside included, so they aren't the material's own. Those points omit Γ, so they can overstate even the slab's gap, and serve only to compare states. The dipole is the whole cell's, and is positive where its positive end is on top.", "in_order": [{"state": "the surface before the step", "is": "a minimum", "energy_eV": 0.0, "bonded_neighbours_Å": {"Zn113": "N15 2.06, Al3 2.52, Al19 2.98, Al20 2.98", "Al3": "N7 1.79, N24 1.92, N23 1.92, Zn113 2.52"}, "bader_charges_e": {"Zn113": -0.03, "Al3": 2.36}, "gap_eV": {"r²SCAN+rVV10": 2.61, "HSE06-D3(BJ)": 3.09}, "band_edges_from_the_vacuum_eV": {"r²SCAN+rVV10": {"highest_filled": -5.1, "lowest_empty": -2.49}, "HSE06-D3(BJ)": {"highest_filled": -5.29, "lowest_empty": -2.2}}, "dipole_e_Å": 0.95}, {"state": "the path's start", "is": "a minimum", "energy_eV": 0.0}, {"state": "saddle 1", "is": "a saddle", "energy_eV": 2.25, "imaginary_wavenumber_per_cm": 114, "bonded_neighbours_Å": {"Zn113": "N15 2.00, N23 2.17, N24 2.39, Al3 2.31", "Al3": "N7 1.77, Zn113 2.31, Al28 2.68, Al4 2.94, Al27 3.13"}, "bader_charges_e": {"Zn113": 0.36, "Al3": 1.65}, "gap_eV": {"r²SCAN+rVV10": 2.68, "HSE06-D3(BJ)": 3.29}, "dipole_e_Å": 1.08, "other_bonds_since_the_reactants": "N23–Zn113 and N24–Zn113 formed, and Al3–N23 and Al3–N24 parted"}, {"state": "intermediate 1", "is": "a minimum", "energy_eV": 1.99, "other_bonds_since_the_reactants": "N7–Al11, N23–Zn113 and N24–Zn113 formed, and Al3–N23 and Al3–N24 parted"}, {"state": "saddle 2", "is": "a saddle", "energy_eV": 2.02, "imaginary_wavenumber_per_cm": 65, "bonded_neighbours_Å": {"Zn113": "N24 1.95, N23 1.95, N15 2.33, Al3 2.50", "Al3": "N7 1.75, Zn113 2.50, Al27 3.11, Al28 3.13"}, "bader_charges_e": {"Zn113": 0.82, "Al3": 1.07}, "gap_eV": {"r²SCAN+rVV10": 2.41, "HSE06-D3(BJ)": 3.12}, "dipole_e_Å": 1.11, "other_bonds_since_the_reactants": "N23–Zn113 and N24–Zn113 formed, and Al3–N23 and Al3–N24 parted"}, {"state": "intermediate 2", "is": "a minimum", "energy_eV": 1.56, "other_bonds_since_the_reactants": "Al3–Al11, N7–Zn113, N23–Zn113 and N24–Zn113 formed, and Al3–N23, Al3–N24, Al3–Zn113 and N15–Zn113 parted"}, {"state": "saddle 3", "is": "a saddle", "energy_eV": 1.62, "imaginary_wavenumber_per_cm": 59, "bonded_neighbours_Å": {"Zn113": "N23 1.92, N24 1.93, N7 2.01, Al3 2.82", "Al3": "N7 1.85, Al28 2.75, Zn113 2.82"}, "bader_charges_e": {"Zn113": 1.04, "Al3": 0.89}, "gap_eV": {"r²SCAN+rVV10": 2.11, "HSE06-D3(BJ)": 2.73}, "dipole_e_Å": 0.81, "other_bonds_since_the_reactants": "N7–Zn113, N23–Zn113 and N24–Zn113 formed, and Al3–N23, Al3–N24 and N15–Zn113 parted"}, {"state": "the path's end", "is": "a minimum", "energy_eV": 1.57, "bonded_neighbours_Å": {"Zn113": "N23 1.93, N24 1.95, N7 2.02", "Al3": "N7 1.92, N8 2.08"}, "bader_charges_e": {"Zn113": 1.01, "Al3": 1.03}, "gap_eV": {"r²SCAN+rVV10": 1.71, "HSE06-D3(BJ)": 2.27}, "dipole_e_Å": 0.76, "other_bonds_since_the_reactants": "Al3–N8, N7–Zn113, N23–Zn113 and N24–Zn113 formed, and Al3–N23, Al3–N24 and N15–Zn113 parted"}]}, "structures": {"about": "Positions in Å of the reacting groups and the atoms that hold them, with the vacuum along +z. The slab is periodic in its plane, so two bonded atoms may be printed a cell apart. The minima and saddles are r²SCAN+rVV10's.", "the path's start": "Al3 7.76 2.59 13.77; Al4 10.85 2.59 13.53; N7 7.76 4.38 13.72; N8 10.86 4.34 13.72; N15 7.76 -0.67 13.78; Al19 6.19 -0.04 12.93; Al20 9.33 -0.04 12.93; N23 6.23 1.86 12.88; N24 9.29 1.86 12.88; Al27 6.21 4.91 12.95; Al28 9.31 4.91 12.95; Zn113 7.76 0.64 15.37", "saddle 1": "Al3 8.31 3.39 14.69; Al4 10.86 2.54 13.50; N7 7.82 4.88 13.87; N8 10.79 4.30 13.76; N15 7.74 -0.66 13.72; Al19 6.12 -0.12 12.86; Al20 9.34 -0.04 12.89; N23 6.17 1.75 12.91; N24 9.31 1.86 12.90; Al27 6.21 4.96 12.96; Al28 9.35 5.05 12.86; Zn113 7.60 1.20 14.44", "saddle 2": "Al3 7.73 3.79 15.37; Al4 10.86 2.60 13.53; N7 7.76 4.71 13.89; N8 10.85 4.36 13.75; N15 7.76 -0.56 13.68; Al19 6.14 -0.07 12.89; Al20 9.38 -0.07 12.90; N23 6.12 1.80 12.84; N24 9.40 1.80 12.85; Al27 6.20 4.97 12.95; Al28 9.32 4.97 12.95; Zn113 7.76 1.76 13.90", "saddle 3": "Al3 8.77 4.39 15.46; Al4 10.86 2.58 13.53; N7 7.83 4.51 13.87; N8 10.79 4.35 13.78; N15 7.76 -0.63 13.71; Al19 6.20 -0.03 12.96; Al20 9.32 -0.03 12.95; N23 6.13 1.84 12.85; N24 9.38 1.83 12.83; Al27 6.21 4.94 12.99; Al28 9.33 4.96 12.83; Zn113 7.76 2.53 13.61", "the path's end": "Al3 9.22 4.16 15.22; Al4 10.83 2.52 13.58; N7 7.89 4.52 13.88; N8 10.74 4.35 13.81; N15 7.77 -0.64 13.70; Al19 6.20 -0.04 12.97; Al20 9.31 -0.03 12.94; N23 6.14 1.84 12.86; N24 9.38 1.83 12.80; Al27 6.24 4.93 13.02; Al28 9.31 4.98 12.77; Zn113 7.77 2.52 13.66"}, "run_times": ["relaxations with the learned potential PET-MAD and D3(BJ), 5 runs (113 atoms): 46 to 84 s each on 8 vCPUs (AMD EPYC, Intel Xeon).", "r²SCAN+rVV10 relaxation in our DFT code, with the learned potential PET-MAD choosing the steps, 5 runs (113 atoms): 37 to 209 s each on 16 vCPUs (AMD EPYC, Intel Xeon).", "r²SCAN+rVV10 single point in our DFT code, with a search for lower electronic states, 12 runs (113 atoms): 99 to 620 s each on 16 vCPUs (AMD EPYC, AMD EPYC 9755, Intel Xeon, Intel Xeon 6975P-C).", "search for the step's paths with the learned potential PET-MAD and D3(BJ) (113 atoms): 3,714 s on 16 vCPUs (AMD EPYC).", "r²SCAN+rVV10 search for saddles and their ends in our DFT code, with the learned potential PET-MAD choosing the steps (113 atoms): 2,619 s on 16 vCPUs (Intel Xeon).", "rev-vdW-DF2 single point in our DFT code, with a search for lower electronic states (113 atoms): 101 s on 16 vCPUs (AMD EPYC 9755).", "RPBE single point in our DFT code, with a search for lower electronic states (113 atoms): 64 s on 16 vCPUs (AMD EPYC 9755).", "HSE06-D3(BJ) single point in our DFT code, with a search for lower electronic states (113 atoms): 426 s on 16 vCPUs (AMD EPYC).", "ωB97M-V single point in our DFT code, with a search for lower electronic states (113 atoms): 1,860 s on 16 vCPUs (Intel Xeon).", "rev-vdW-DF2 single points on 4 structures in our DFT code, with a search for lower electronic states (113 atoms): 772 s on 16 vCPUs (Intel Xeon).", "RPBE single points on 4 structures in our DFT code, with a search for lower electronic states (113 atoms): 262 s on 16 vCPUs (Intel Xeon).", "HSE06-D3(BJ) single points on 4 structures in our DFT code, with a search for lower electronic states (113 atoms): 2,987 s on 16 vCPUs (Intel Xeon).", "ωB97M-V single points on 4 structures in our DFT code, with a search for lower electronic states (113 atoms): 15,215 s on 16 vCPUs (Intel Xeon).", "r²SCAN+rVV10 force constants by finite differences in our DFT code, 5 runs (113 atoms): 330 to 558 s each on 16 vCPUs (AMD EPYC, AMD EPYC 9755, Intel Xeon)."]}